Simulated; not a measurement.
{"formula": "Na3SmBr6", "space_group": "R-3", "property": "quasiparticle band gap", "method": {"name": "G₀W₀ from r²SCAN, without phonons or spin–orbit coupling", "program": "our DFT code", "known_error": "In our tests on five crystals with 4f electrons in the core, to which it gave 4 to 7 eV, G₀W₀ from r²SCAN lay 0.4 to 2.2 eV above the measured gap, mostly an edge of absorption, which real 4f levels can lower."}, "notes": ["The 4f electrons of Sm are held in the core, so this is the gap between the other bands, and any 4f level inside it is missed. There is no harder PAW file with that core, so every run has the usual one for Sm.", "Excitons absorb light below this gap: in our calculations on halides by 0.1 eV in a network with a narrow gap, as in PbI₂, and by 0.5 to 2.3 eV where the gap is wide or the complexes are separate, as in NaCl, LiF and Cs₂TiBr₆.", "Our DFT code gives the quasiparticle levels, and our own scripts extrapolate them in plane waves and k-points and interpolate them onto a denser mesh of k-points.", "Coordinates of k are in the reciprocal axes of the conventional cell.", "The remaining notes are on the crystal's structure and ground state.", "Sm is calculated as trivalent, with its 4f electrons held in the core, so their moment and levels are left out. Its PAW file is pslibrary's, regenerated with an added f projector that was set by agreement with VASP.", "Sm's empty 4f level may really lie below the conduction band, and narrow the gap."], "caution": "The crystal's structure or ground state is in some doubt; see the notes after the results.", "structure": {"cell": {"a": 7.297, "c": 20.157}, "sites": [["Na", "3a", 0, 0, 0], ["Na", "6c", 0, 0, 0.3116], ["Sm", "3b", 0, 0, 0.5], ["Br", "18f", 0.0137, 0.3646, 0.252]], "relaxed_in": "r²SCAN+rVV10", "starting_structure": "a calculated one from the Open Quantum Materials Database"}, "values": {"band_gap_eV": 7.47, "gap_type": "direct, or nearly so", "valence_top_at": "Γ", "conduction_bottom_at": "Γ", "least_direct_gap_eV": 7.47, "numerical_error_eV": 0.06, "quasiparticle_weight_at_valence_top": 0.81, "quasiparticle_weight_at_conduction_bottom": 0.85, "gap_between_the_same_states_in_r²SCAN_eV": 5.51, "gap_between_the_same_states_with_bare_exchange_eV": 12.4}, "ground_state": {"method": "r²SCAN+rVV10", "program": "our DFT code", "energy_above_hull_meV_per_atom": 38, "band_gap_eV": 4.83, "magnetic_order_without_4f_moments": "none"}, "notes_on_the_results": {"notes": ["G₀W₀ starts from r²SCAN without rVV10, whose gap on this structure is 4.85 eV.", "Other k-points, in another valley or along a flat band, lie so near an edge in energy that whether the gap is direct is too close to tell. Taken at face value, the valence band is 0.02 eV lower at a point near k = (0.07, 0.1, 0.67) than at Γ, and the conduction band is 0.01 eV higher at the zone-boundary point k = (0.5, 0, 0.5) than at Γ.", "In r²SCAN+rVV10 the conduction-band bottom is at the zone-boundary point k = (0.5, 0, 0.5), where G₀W₀'s band is too near its own bottom to tell which is lower.", "G₀W₀ changes the order of the bands at the bottom's k-point: another state there starts 0.51 eV lower in r²SCAN, but G₀W₀ lifts it further.", "On 16 k-points, with the screening and the empty bands cut off at 100 eV, G₀W₀'s gap is an unconverged 7.21 eV. Extrapolating the mesh, from 8 and 16 points, changes that by −0.01 eV. Extrapolating the basis, by runs with harder PAW files and cutoffs of up to 260 eV on a coarser mesh, and by a remainder that is fitted to higher cutoffs in small cells, changes it by +0.27 eV. The numerical error is about ±0.06 eV, mostly from the basis.", "The remaining notes are on the crystal's structure and ground state.", "Another structure of this formula, one built by analogy with a form of Na₃GdBr₆, in space group R3, lies 13 meV per atom below the crystal."]}, "run_times": {"this_property": ["Our DFT code, G₀W₀@r²SCAN quasiparticle energies with their ground state, 4 runs (10 atoms): from 18 s (4 k-points, 744 bands, 100 eV screening cutoff) to 46 s (16 k-points, 744 bands, 100 eV screening cutoff) on 4 vCPUs (Intel Xeon), summing to 2.2 min.", "Our DFT code, G₀W₀@r²SCAN quasiparticle energies with their ground state (10 atoms, 4 k-points, 1,561 bands, 165 eV screening cutoff): 9 s on 16 vCPUs (AMD EPYC).", "Our DFT code, G₀W₀@r²SCAN quasiparticle energies with their ground state (10 atoms, 4 k-points, 3,019 bands, 260 eV screening cutoff): 41 s on 60 vCPUs (Intel Xeon).", "Our DFT code, r²SCAN+rVV10 single point with band energies (10 atoms, 50 k-points, bands at 2 k-points): 7 s on 4 vCPUs (Intel Xeon).", "Together these used 53 vCPU-minutes."]}}